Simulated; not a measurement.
{"formula": "Ca2NiPd4Ge3", "space_group": "P-4m2", "property": "electric field gradients and quadrupole couplings", "method": {"name": "r²SCAN", "program": "our DFT code", "known_error": "In our tests on 74 crystals, none a known magnet or with a U, 83 quadrupole couplings lay typically 10% from the measured ones, but small ones can be far off, and in four salts with nearly degenerate d orbitals Fe's Mössbauer splittings were mostly 1.6 to 3 times too large."}, "notes": ["The gradients are for atoms at rest. Vzz is the tensor's principal value of largest size. A coupling is the size of eQVzz/h, for the isotope's tabulated quadrupole moment Q (Stone, IAEA, INDC(NDS)-0833, 2021). A site's number counts its element's sites in the structure's order.", "The gradient at Ni is less sure than the known error says. In our repeats of gradients over 0.3 × 10²¹ V/m² that passed our other checks, our DFT code's and VASP's sizes differed by over a quarter at 17 of 48 sites of Ni and 12 of 44 of Ir, against 4% of all others.", "The gradients are those of the magnetic state, whose order, uneven filling of the orbitals or slight distortion can give a site a gradient or an asymmetry that the structure's symmetry forbids. Where it makes a site's atoms differ, the largest is given. An NQR line leaves out the hyperfine field of that order, which would split it."], "caution": "Some of these results are doubtful; see the notes after them.", "values": {"sites": {"Ca": {"Vzz_1e21_V_per_m2": 0.77, "asymmetry": 0.58, "Vzz_axis": "along c", "isotope": "43Ca", "quadrupole_coupling_size_MHz": 0.757, "highest_NQR_line_MHz": 0.157}, "Ni": {"Vzz_1e21_V_per_m2": -1.47, "asymmetry": 0.0, "isotope": "61Ni", "quadrupole_coupling_size_MHz": 5.78, "highest_NQR_line_MHz": 2.89}, "Pd1": {"Vzz_1e21_V_per_m2": 2.17, "asymmetry": 0.0, "isotope": "105Pd", "quadrupole_coupling_size_MHz": 34.7, "highest_NQR_line_MHz": 10.4}, "Pd2": {"Vzz_1e21_V_per_m2": 2.82, "asymmetry": 0.0, "isotope": "105Pd", "quadrupole_coupling_size_MHz": 44.9, "highest_NQR_line_MHz": 13.5}, "Pd3": {"Vzz_1e21_V_per_m2": 3.03, "asymmetry": 0.55, "isotope": "105Pd", "quadrupole_coupling_size_MHz": 48.3, "highest_NQR_line_MHz": 13.8}, "Ge1": {"Vzz_1e21_V_per_m2": -4.25, "asymmetry": 0.0, "isotope": "73Ge", "quadrupole_coupling_size_MHz": 20.2, "highest_NQR_line_MHz": 3.36}, "Ge2": {"Vzz_1e21_V_per_m2": -3.81, "asymmetry": 0.29, "isotope": "73Ge", "quadrupole_coupling_size_MHz": 18.0, "highest_NQR_line_MHz": 2.99}}}, "structure": {"cell": {"a": 4.135, "c": 10.562}, "sites": [["Ca", "2g", 0, 0.5, 0.241], ["Ni", "1a", 0, 0, 0], ["Pd", "1c", 0.5, 0.5, 0.5], ["Pd", "1d", 0, 0, 0.5], ["Pd", "2g", 0, 0.5, 0.8649], ["Ge", "1b", 0.5, 0.5, 0], ["Ge", "2g", 0, 0.5, 0.6345]], "relaxed_in": "r²SCAN", "starting_structure": "a calculated one from the Alexandria database"}, "ground_state": {"method": "r²SCAN", "program": "our DFT code", "energy_above_hull_meV_per_atom": 98, "magnetic_order": "antiferromagnetic", "kind_of_order_is_decided_in_this_method": false}, "notes_on_the_results": {"notes": ["The gradient at Pd1, Pd2 and Pd3 is what is left of large parts that cancel. In our repeats of gradients over 0.3 × 10²¹ V/m² that passed our other checks, our DFT code's and VASP's sizes differed by over a quarter at 3 of 36 sites of Pd and 12 of 55 of Pt.", "At Ni, Pd1, Pd2, Pd3, Ge1 and Ge2, a coarser mesh of k-points may change the gradient by up to a quarter, or by 0.04 × 10²¹ V/m² where it is small.", "The remaining notes are on the crystal's structure and ground state.", "The magnetic order is undecided, since the lowest states are too close to rank with confidence. Only some starts reach its moments, and DFT often gives such a metal moments that the real one lacks, so this one's may not be real."]}, "run_times": {"this_property": ["Our DFT code, r²SCAN single point with electric field gradients, 2 runs (20 atoms, spin-polarised): 1.7 min (288 k-points) and 2.3 min (484 k-points) on 16 vCPUs (Intel Xeon)."]}}